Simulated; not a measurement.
{"formula": "La4O4S3", "space_group": "Amm2", "property": "phonon spectrum", "method": {"name": "harmonic phonons by finite displacements in r²SCAN", "program": "The DFT code for the forces and phonopy 4.13 for the interpolation, with our own scripts for the force constants and sums", "known_error": "In our tests of r²SCAN on insulators without moments, the highest optical frequency at Γ, without any longitudinal shift, was typically 1.3% from the measured one (91 crystals) and the entropy at 298 K 1.2% (62), with nine in ten within about 6 and 4%, but one soft polar mode was 30% too low."}, "notes": ["The force constants are from frozen waves at 6 distinct wavevectors, on a superlattice that is at least 8 Å across.", "The LO–TO splitting is from Born charges and ε∞ found by perturbation theory with r²SCAN.", "The optical frequencies at Γ are without the shift of the longitudinal modes.", "On a superlattice under 10 Å across the displacements may be off by 5% or more, since it has few of the long waves on which they rest.", "The sums over the modes are given whether or not the crystal survives to each temperature, and leave out anharmonicity and thermal expansion.", "An instability between the calculated wavevectors could be missed, as could a weak one to a uniform strain.", "The Debye temperature is that of a Debye spectrum with the same mean frequency, and can lie far from the usual one, which rests on the sound waves.", "The dispersion's lines are in the reciprocal axes of the conventional cell, and run from Γ up to the wave that doubles the primitive cell. A point with * is interpolated, which is least sure for the lowest branches, and can make a real mode imaginary. At ζ = 0 the longitudinal modes have their shift for that direction. On a superlattice under 10 Å across, a low mode with * can be off by half or more, as one was in our test of HfVGe.", "Wavevectors q are in the reciprocal axes of the conventional cell.", "The remaining notes are on the crystal's structure and ground state.", "The gap in r²SCAN is typically 20 to 30% too narrow, by our tests."], "structure": {"cell": {"a": 8.478, "b": 4.038, "c": 12.91}, "sites": [["La", "2a", 0, 0, 0], ["La", "2b", 0.5, 0, 0.0188], ["La", "4c", 0.2349, 0, 0.6938], ["O", "2a", 0, 0, 0.5921], ["O", "2b", 0.5, 0, 0.6209], ["O", "4c", 0.2435, 0, 0.0922], ["S", "2a", 0, 0, 0.3158], ["S", "4c", 0.3732, 0, 0.3573]], "relaxed_in": "r²SCAN", "starting_structure": "a calculated one, made by putting other elements into a structure from the Materials Project or the Crystallography Open Database and relaxing it with the learned potential PET-OMat"}, "values": {"has_imaginary_modes": false, "highest_frequency_cm-1": 539, "optical_frequencies_at_gamma_cm-1": [70, 92, 99, 100, 103, 123, 130, 137, 162, 163, 165, 182, 183, 196, 203, 215, 237, 289, 290, 297, 318, 320, 341, 353, 408, 418, 424, 433, 457, 497], "highest_longitudinal_frequency_at_gamma_cm-1": 522, "frequencies_at_zone_boundary_cm-1": {"q = (0, 0, 1)": [32, 53, 70, 84, 86, 96, 99, 99, 110, 127, 136, 153, 163, 164, 178, 192, 206, 215, 236, 253, 290, 290, 298, 320, 330, 341, 354, 410, 418, 425, 454, 487, 522], "q = (1/2, 0, 0)": [43, 53, 55, 57, 88, 88, 114, 115, 119, 136, 144, 162, 168, 170, 179, 187, 190, 193, 215, 242, 293, 299, 300, 315, 354, 371, 374, 403, 421, 448, 454, 481, 485], "q = (0, 1/2, 1/2)": [61, 93, 97, 100, 102, 120, 121, 129, 129, 162, 170, 179, 188, 191, 196, 198, 206, 212, 234, 246, 253, 276, 280, 294, 332, 335, 346, 378, 405, 438, 461, 502, 539], "q = (1/2, 0, 1)": [70, 72, 74, 76, 81, 85, 101, 106, 109, 136, 153, 154, 164, 167, 175, 181, 203, 210, 215, 238, 294, 300, 301, 315, 371, 372, 377, 397, 422, 423, 425, 490, 491], "q = (1/2, 1/2, 1/2)": [89, 92, 100, 106, 107, 120, 123, 124, 131, 168, 170, 181, 186, 188, 195, 198, 200, 204, 237, 247, 281, 285, 293, 297, 306, 325, 330, 339, 404, 474, 485, 491, 530]}, "dispersion_cm-1": {"(ζ, 0, 0)": {"ζ = 0": [0, 0, 0, 79, 92, 99, 103, 104, 123, 130, 137, 162, 165, 167, 182, 190, 196, 203, 215, 240, 289, 297, 308, 320, 341, 353, 408, 409, 424, 433, 446, 458, 497], "ζ = 1/4*": [21, 29, 49, 75, 78, 97, 108, 113, 122, 136, 136, 162, 165, 173, 180, 184, 194, 200, 215, 241, 293, 295, 302, 327, 335, 365, 394, 405, 423, 440, 456, 463, 494], "ζ = 1/2": [43, 53, 55, 57, 88, 88, 114, 115, 119, 136, 144, 162, 168, 170, 179, 187, 190, 193, 215, 242, 293, 299, 300, 315, 354, 371, 374, 403, 421, 448, 454, 481, 485]}, "(0, ζ, 0)": {"ζ = 0": [0, 0, 0, 70, 92, 99, 100, 103, 124, 130, 148, 163, 165, 182, 182, 183, 196, 203, 215, 237, 289, 297, 318, 320, 341, 351, 408, 413, 418, 433, 457, 474, 497], "ζ = 1/2*": [61, 90, 97, 102, 103, 120, 121, 129, 129, 162, 170, 179, 190, 191, 193, 199, 206, 212, 234, 246, 253, 276, 279, 294, 331, 336, 346, 378, 405, 437, 463, 502, 539], "ζ = 1": [32, 53, 70, 84, 86, 96, 99, 99, 110, 127, 136, 153, 163, 164, 178, 192, 206, 215, 236, 253, 290, 290, 298, 320, 330, 341, 354, 410, 418, 425, 454, 487, 522]}, "(0, 0, ζ)": {"ζ = 0": [0, 0, 0, 70, 92, 99, 100, 103, 123, 130, 137, 162, 163, 171, 183, 195, 203, 215, 237, 240, 289, 289, 297, 318, 324, 341, 353, 410, 418, 424, 457, 497, 522], "ζ = 1/2*": [22, 35, 60, 71, 93, 94, 95, 99, 117, 128, 137, 163, 163, 171, 184, 188, 202, 215, 237, 248, 289, 290, 297, 319, 327, 341, 354, 410, 418, 424, 455, 492, 522], "ζ = 1": [32, 53, 70, 84, 86, 96, 99, 99, 110, 127, 136, 153, 163, 164, 178, 192, 206, 215, 236, 253, 290, 290, 298, 320, 330, 341, 354, 410, 418, 425, 454, 487, 522]}}, "density_of_states": {"bin_width_cm-1": 40, "percent_of_modes": [1, 7, 13, 10, 20, 8, 4, 10, 7, 4, 6, 5, 4, 1]}, "mean_frequency_cm-1": 238, "mean_frequency_by_element_cm-1": {"La": 138, "O": 364, "S": 204}, "debye_temperature_of_the_mean_frequency_K": 457, "widest_gap_cm-1": 0, "zero_point_energy_meV_per_atom": 44.3, "vibrational_free_energy_meV_per_atom": {"50 K": 44, "100 K": 41, "200 K": 27, "298 K": 3, "600 K": -110, "1000 K": -318}, "vibrational_entropy_J_per_K_mol_atoms": {"50 K": 2.4, "100 K": 8.1, "200 K": 19.0, "298 K": 27.3, "600 K": 43.5, "1000 K": 56.0}, "isochoric_heat_capacity_J_per_K_mol_atoms": {"50 K": 5.0, "100 K": 12.0, "200 K": 19.2, "298 K": 21.9, "600 K": 24.1, "1000 K": 24.6}, "isochoric_specific_heat_at_298_K_J_per_g_K": 0.336, "mean_on_site_force_constant_N_per_m": {"La": 191, "O": 134, "S": 94}, "rms_displacement_along_one_axis_at_298_K_Å": {"La": 0.075, "O": 0.086, "S": 0.106}, "rms_displacement_along_one_axis_at_0_K_Å": {"La": 0.033, "O": 0.057, "S": 0.056}, "rms_displacement_by_axis_at_298_K_Å": {"La": {"a": 0.077, "b": 0.07, "c": 0.079}, "O": {"a": 0.083, "b": 0.078, "c": 0.097}, "S": {"a": 0.126, "b": 0.094, "c": 0.095}}}, "ground_state": {"method": "r²SCAN", "program": "dft", "energy_above_hull_meV_per_atom": 1, "magnetic_order": "none"}, "notes_on_the_results": {"notes": ["The zone's boundary is listed only where a wave doubles the cell. The softest mode there has 79% of its kinetic energy on La and 12% on S, and moves the atoms mostly along a. La moves furthest.", "The spectrum has no gap wider than 6 cm⁻¹."]}, "run_times": {"this_property": ["r²SCAN single point, 23 runs (11 atoms, 96 k-points): 22 to 35 s each on 4 vCPUs (AMD EPYC), summing to 11 min.", "r²SCAN single point, 71 runs (22 atoms, 48 k-points): 11 to 23 s each on 16 vCPUs (AMD EPYC), summing to 20 min.", "r²SCAN DFPT permittivity and Born charges with their ground state (11 atoms, 80 k-points, 300-point k-mesh for the density and further k-points of its own for the field's response): 46 s on 16 vCPUs (AMD EPYC).", "phonopy, phonon spectrum and thermal properties from given force constants (11 atoms): 4 s on 4 vCPUs (AMD EPYC).", "phonopy, phonon density of states from given force constants (11 atoms): 3 s on 4 vCPUs (AMD EPYC).", "phonopy, phonon dispersion from given force constants (11 atoms): 2 s on 4 vCPUs (AMD EPYC).", "Together these used 6.3 vCPU-hours."]}}